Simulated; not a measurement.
{"formula": "TaPd2Cu", "space_group": "I4/mmm", "property": "optical response and colour of a metal", "method": {"name": "r²SCAN", "program": "dft", "known_error": "In our tests on 21 metals, its reflectance near 633 nm missed the measured one by 4 percentage points in the median, but by 19 to 28 in copper, TiN and AuAl₂, and in an earlier test by 38 in VN."}, "notes": ["The spectrum is that of independent particles, without local fields or spin–orbit coupling. The free electrons' damping isn't calculated, but taken as 0.1 eV. The transitions between bands are smeared by 0.1 eV, and their lifetimes, which would smooth peaks and dips, are left out.", "A reflectance is a flat surface's at normal incidence, and the colour is that of its mirror reflection in daylight. They and ε are means over polarisations. The film is free-standing and has that mean ε, and the sunlight is AM1.5G. The sphere is far smaller than the wavelength, and a value for a range is a mean over photon energy.", "r²SCAN puts the filled d bands of Cu too high, so any transitions from them begin too low, in a true metal by some tenths of an eV.", "The lowest plasmon is taken as the first energy at which ε₁ rises through zero with an ε₂ under 2, or under 5 if that zero is sharp. The strongest peak of energy loss can lie far higher. Over 8 eV ε₁ often grazes zero, so the plasmon can be many eV wide, and another zero could have counted. Its energy hasn't been tested against measurement."], "values": {"unscreened_plasma_energy_of_free_electrons_eV": 2.99, "least_unscreened_plasma_energy_over_polarisations_eV": 2.56, "polarisation_of_plasmon_and_onset": "across c", "lowest_plasmon_eV": 13.38, "interband_onset_eV": null, "reflectance_percent": {"450 nm": 52, "550 nm": 53, "633 nm": 50, "650 nm": 50}, "permittivity_at_633_nm": {"ε1": 13, "ε2": 22}, "interband_ε2": {"0.5 eV": 38, "0.75 eV": 34, "1 eV": 30, "1.25 eV": 23, "1.5 eV": 20, "2 eV": 22, "3 eV": 21, "5 eV": 11}, "colour_CIELAB": {"L*": 77, "a*": -1, "b*": 0, "C*": 1}, "sunlight_absorbed_by_an_opaque_piece_percent": 47, "daylight_through_a_10_nm_film_percent": 18, "width_of_hyperbolic_range_eV": 0.0, "absorption_of_a_small_sphere_in_water_um2_per_um3": {"400 to 700 nm": 9.0, "700 to 1350 nm": 4.4}, "mean_interband_ε2_from_800_to_2500_nm": 29}, "structure": {"cell": {"a": 3.867, "c": 7.765}, "sites": [["Ta", "2a", 0, 0, 0], ["Pd", "4d", 0, 0.5, 0.25], ["Cu", "2b", 0, 0, 0.5]], "relaxed_in": "r²SCAN", "starting_structure": "a calculated one from the Alexandria database"}, "ground_state": {"method": "r²SCAN", "program": "dft", "energy_above_hull_meV_per_atom": 26, "magnetic_order": "none"}, "notes_on_the_results": {"notes": ["The free electrons' plasma energy is 2.99 eV (3.2 across c and 2.6 along c). The plasmon is given for light polarised across c, where the crystal conducts best. That polarisation's ε₁ first rises through zero at 0.47 eV, but with an ε₂ of 39 that is too damped to count as a plasmon. The lowest zero that is sharp, or has little loss, is the plasmon at 13.38 eV.", "For light polarised across c, the ε₂ of the transitions between bands is already over 1 at 0.3 eV, the lowest energy that is looked at, so no onset is given. A clear window, in which it stays under 1 just above the plasmon, is looked for only where the plasmon lies under 5 eV.", "At 633 nm, depending on the polarisation, it reflects 52% across c and 47% along c, a contrast of 5 points.", "The absorption of a small sphere of it in water has no strong, clear peak between 0.5 and 5 eV, but rises to 45 μm² per μm³ by 5 eV. The sphere's plasmon needs ε₁ near −3.5 and a small ε₂.", "From 3.32 eV to 4.41 eV, ε₁ is negative for one polarisation and positive for another, and that is the widest of several such stretches. But to count as hyperbolic it has to be larger in size than ε₂ in both, and no such range is 0.05 eV wide. Within that stretch it comes nearest at 4.30 eV, where ε is −3.7 + 16i across c and 5.8 + 26i along c."]}, "run_times": {"this_property": ["r²SCAN single point with independent-particle optics (4 atoms, 1,024 k-points, 69 bands, k·p interpolation between the k-points): 54 s on 4 vCPUs (AMD EPYC)."]}}